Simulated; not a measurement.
{"formula": "ZnAl2O4", "space_group": "Fd-3m", "property": "relaxed structure and ground state", "method": {"name": "PBEsol", "program": "VASP 6.6.1", "in_general": "The crystal is relaxed with density functional theory in VASP, a plane-wave PAW code, using PBEsol, a GGA functional, with spin. DFT starts from a learned potential's guess (PET-MAD or PET-OMat) where that lies near the starting structure, and from the starting structure too where the guess goes far. A few collinear magnetic orders are tried wherever a moment survives, and the relaxation keeps the starting symmetry unless such an order lowers it. All this is at 0 K, for perfectly ordered crystals, without zero-point energy, spin–orbit coupling, a Hubbard U or long-range dispersion forces. VASP gives the energies, forces and stresses, and our own optimiser moves the atoms and the cell, with the stress corrected for the finite cutoff."}, "values": {"volume_Å3_per_atom": 9.47, "density_g_per_cm3": 4.59, "formation_energy_eV_per_atom": -2.704, "band_gap_eV": 3.98, "least_direct_gap_eV": 3.98, "magnetic_order": "none"}, "structure": {"origin_choice": 2, "cell": {"a": 8.093}, "sites": [["Zn", "8a", 0.125, 0.125, 0.125], ["Al", "16d", 0.5, 0.5, 0.5], ["O", "32e", 0.2639, 0.2639, 0.2639]], "relaxed_in": "PBEsol", "starting_structure": "a measured one from the Crystallography Open Database", "before_relaxation": {"space_group": "Fd-3m", "origin_choice": 2, "cell": {"a": 8.085}, "sites": [["Zn", "8a", 0.125, 0.125, 0.125], ["Al", "16d", 0.5, 0.5, 0.5], ["O", "32e", 0.2644, 0.2644, 0.2644]]}}, "measured": ["Measured at an unlisted temperature: a = 8.085 Å (Popovic et al., American Mineralogist, 2009; COD 9013642). The relaxed volume is 0.3% larger. In the measured cell, the relaxed fractional coordinates put every atom within 0.01 Å of its measured place."], "notes_on_the_results": {"notes": ["Relaxed ZnAl₂O₄: space group Fd-3m, 14 atoms in the primitive cell, 9.47 Å³ per atom, 4.59 g/cm³", "Neighbours: Zn has 4 O at 1.95 Å [ZnO₄ tetrahedron]. Al has 6 O at 1.92 Å [AlO₆ octahedron, angles 83 to 97°]. O has 3 Al at 1.92 Å and 1 Zn at 1.95 Å. The shortest Al–Al distance is 2.86 Å, Zn–Al 3.36 Å and Zn–Zn 3.50 Å.", "Formation energy: −2.704 eV per atom, from hcp Zn (space group P6_3/mmc), fcc Al (space group Fm-3m) and O₂ molecules.", "Magnetism: no moments survive from a start with parallel spins.", "Band gap (PBEsol): 3.98 eV, direct, at Γ."]}, "run_times": {"this_calculation": ["VASP, PBEsol single point, 2 runs (14 atoms): 21 s (4×4×4 k-mesh, spin-polarised, light settings) and 36 s (6×6×6 k-mesh) on 16 vCPUs.", "The learned potential PET-OMat, finite-difference Hessian to precondition DFT's relaxation (14 atoms): 11 s on 4 vCPUs (AMD EPYC).", "VASP, PBEsol relaxation (14 atoms, 4×4×4 k-mesh, 3 steps): 44 s on 16 vCPUs (AMD EPYC).", "VASP, PBEsol single point with band energies (14 atoms, 4×4×4 k-mesh, bands at 52 k-points): 44 s on 16 vCPUs (Intel Xeon).", "Together these used 39 vCPU-minutes."]}}